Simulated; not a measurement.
{"formula": "Cu2PdGeSe4", "space_group": "I-42m", "property": "relaxed structure and formation energy", "method": {"name": "r²SCAN", "program": "dft", "known_error": "On compounds other than oxides and halides in our tests, it missed measured formation enthalpies by 0.06 eV per atom and volumes by 1.6% on average. Its competing phases and elements may have used any of our builds. Put on one zero, their energies agreed within 0.13 meV per atom in nine of ten, but about one magnetic run in fifty ended in another state."}, "notes": ["A learned potential took the relaxation's first steps, and DFT finished it. No distortion of lower symmetry was looked for, except any that an order of spins or orbitals brings, so the crystal may be unstable against one.", "The hull is built from a list of measured and predicted phases of these elements, in the same method. Most of those were relaxed by a learned potential and then loosely by DFT, which in a few left the potential's cell as it was.", "In our tests the cohesive energies of 22 transition metals missed by 0.4 eV per atom on average, and a compound carries its elements' errors in proportion.", "The states at the Fermi level are averaged over about 0.1 eV.", "Our list of phases has no other structure of this formula, so none was compared."], "values": {"formation_energy_eV_per_atom": -0.246, "energy_above_hull_meV_per_atom": 93, "cohesive_energy_eV_per_atom": 3.48, "band_gap_eV": 0.0, "states_at_fermi_level_per_eV_per_atom": 0.58, "unenhanced_sommerfeld_coefficient_mJ_per_K2_per_mol_of_atoms": 1.37, "density_g_per_cm3": 5.94, "volume_Å3_per_atom": 21.72, "magnetic_order": "none", "dimensions_of_bonding": 3, "is_polar": false, "nearest_neighbours_Å": {"Cu–Se": 2.39, "Ge–Se": 2.41, "Pd–Se": 2.49}, "neighbours": {"Cu": "4 Se at 2.39 Å [CuSe₄ tetrahedron, angles 107 to 115°]", "Pd": "4 Se at 2.49 Å [PdSe₄ tetrahedron]", "Ge": "4 Se at 2.41 Å [GeSe₄ tetrahedron]", "Se": "2 Cu at 2.39 Å, 1 Ge at 2.41 Å and 1 Pd at 2.49 Å"}, "shortest_distances_of_other_pairs_Å": {"Cu–Pd": 3.91, "Cu–Ge": 3.91}, "lowest_mixture_of_other_formulas": [{"formula": "Cu3GeSe4", "space_group": "I-42m", "share_of_atoms": 0.667, "formation_energy_eV_per_atom": -0.312, "structure_is_from": "OQMD"}, {"formula": "PdSe", "space_group": "P4_2/m", "share_of_atoms": 0.167, "formation_energy_eV_per_atom": -0.389, "structure_is_from": "the Materials Project"}, {"formula": "PdGeSe3", "space_group": "C2/m", "share_of_atoms": 0.104, "formation_energy_eV_per_atom": -0.366, "structure_is_from": "Alexandria"}, {"formula": "PdGeSe", "space_group": "Pbca", "share_of_atoms": 0.062, "formation_energy_eV_per_atom": -0.441, "structure_is_by_analogy": true}], "energy_above_that_mixture_meV_per_atom": 93}, "structure": {"cell": {"a": 5.711, "c": 10.655}, "sites": [["Cu", "4d", 0, 0.5, 0.25], ["Pd", "2a", 0, 0, 0], ["Ge", "2b", 0, 0, 0.5], ["Se", "8i", 0.2438, 0.2438, 0.3704]], "relaxed_in": "r²SCAN", "before_relaxation": {"source": "a calculated one from the Alexandria database", "space_group": "I-42m", "cell": {"a": 5.74, "c": 10.916}, "sites": [["Cu", "4d", 0, 0.5, 0.25], ["Pd", "2a", 0, 0, 0], ["Ge", "2b", 0, 0, 0.5], ["Se", "8i", 0.2466, 0.2466, 0.3696]]}}, "notes_on_the_results": {"notes": ["Through its 4 Se, Cu shares corners with 4 Cu (Cu–Se–Cu 115°), 4 Pd and 4 Ge. Through its 4 Se, Pd shares corners with 8 Cu and 4 Ge. Through its 4 Se, Ge shares corners with 8 Cu and 4 Pd.", "The formation energy is relative to fcc Cu, fcc Pd (ferromagnetic in r²SCAN, unlike the real metal; the moments lower that metal by about 10 meV per Pd atom), diamond Ge and trigonal Se.", "No lower state came from starting with parallel or opposed spins. The relaxation ended with a net 0.09 μB in its cell of 8 atoms, which counts as only a trace, so the final run had no spin."]}, "run_times": {"relaxation_and_ground_state": ["The learned potential PET-MAD, first guess at the structure, which DFT may not use (8 atoms): 9 s on 4 vCPUs (AMD EPYC).", "r²SCAN single point, 8 runs: from 8 s (8 atoms, 6×6×6 k-mesh, light settings) to 44 s (8 atoms, 600 k-points) on 4 vCPUs, summing to 3.5 min.", "r²SCAN single point (16 atoms, 108 k-points, spin-polarised, light settings): 19 s on 16 vCPUs (AMD EPYC).", "r²SCAN relaxation, 2 runs (8 atoms, 245 k-points, spin-polarised, 7 steps): 16 to 26 s each on 16 vCPUs (AMD EPYC).", "r²SCAN single point with band energies (8 atoms, 245 k-points, bands at 114 k-points): 58 s on 4 vCPUs (Intel Xeon).", "Together these used 35 vCPU-minutes."]}}